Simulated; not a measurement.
{"formula": "V5Mo", "space_group": "Cmmm", "property": "relaxed structure and formation energy", "method": {"name": "r²SCAN", "program": "dft", "known_error": "On magnetic metals in our tests, it missed measured formation enthalpies by 0.08 eV per atom and volumes by 2% on average. Its competing phases and elements may have used any of our builds. Put on one zero, their energies agreed within 0.13 meV per atom in nine of ten, but about one magnetic run in fifty ended in another state."}, "notes": ["A learned potential took the relaxation's first steps, and DFT finished it. No distortion of lower symmetry was looked for, except any that an order of spins or orbitals brings, so the crystal may be unstable against one.", "The hull is built from a list of measured and predicted phases of these elements, in the same method. Most of those were relaxed by a learned potential and then loosely by DFT, which in a few left the potential's cell as it was.", "In our tests the cohesive energies of 22 transition metals missed by 0.4 eV per atom on average, and a compound carries its elements' errors in proportion.", "The states at the Fermi level are averaged over about 0.1 eV.", "A label such as V1 counts that element's sites, in the structure's order.", "The formation energy is relative to bcc V and bcc Mo."], "caution": "Some of these results are doubtful; see the notes after them.", "values": {"formation_energy_eV_per_atom": -0.052, "energy_above_hull_meV_per_atom": 12, "cohesive_energy_eV_per_atom": 4.88, "band_gap_eV": 0.0, "states_at_fermi_level_per_eV_per_atom": 1.34, "unenhanced_sommerfeld_coefficient_mJ_per_K2_per_mol_of_atoms": 3.15, "density_g_per_cm3": 7.08, "volume_Å3_per_atom": 13.7, "magnetic_order": "antiferromagnetic", "kind_of_order_is_decided_in_this_method": false, "net_moment_μB_per_formula_unit": 0.0, "dimensions_of_bonding": 3, "is_polar": false, "nearest_neighbours_Å": {"V–V": 2.56, "V–Mo": 2.61}, "neighbours": {"V1": "4 Mo at 2.61 Å and 10 V (4 at 2.66, 4 at 3.01 and 2 at 3.02 Å)", "V2": "12 V (6 at 2.56 to 2.61 and 6 at 3.01 to 3.02 Å) and 2 Mo at 2.62 Å", "V3": "12 V at 2.56 to 3.02 Å and 2 Mo at 3.06 Å", "Mo": "12 V (4 at 2.61, 4 at 2.62 and 4 at 3.06 Å) and 2 Mo at 3.02 Å"}, "lowest_mixture_of_other_formulas": [{"formula": "V14Mo", "space_group": "P-1", "share_of_atoms": 0.7, "formation_energy_eV_per_atom": -0.04, "structure_is_from": "our own calculations"}, {"formula": "V3Mo2", "space_group": "R-3m", "share_of_atoms": 0.3, "formation_energy_eV_per_atom": -0.121, "structure_is_by_analogy": true}], "energy_above_that_mixture_meV_per_atom": 12}, "structure": {"cell": {"a": 4.25, "b": 12.815, "c": 3.018}, "sites": [["V", "2a", 0, 0, 0], ["V", "4i", 0, 0.3331, 0], ["V", "4j", 0, 0.1714, 0.5], ["Mo", "2c", 0.5, 0, 0.5]], "relaxed_in": "r²SCAN", "before_relaxation": {"source": "a calculated one from the Alexandria database", "space_group": "Cmmm", "cell": {"a": 4.276, "b": 12.858, "c": 3.025}, "sites": [["V", "2a", 0, 0, 0], ["V", "4i", 0, 0.3323, 0], ["V", "4j", 0, 0.1714, 0.5], ["Mo", "2c", 0.5, 0, 0.5]]}}, "notes_on_the_results": {"notes": ["Another structure of this formula, one built by analogy with a form of VW₄Mo, in space group P-3m1, lies 9 meV per atom below the crystal. That structure has a formation energy of −0.061 eV per atom and 13.8 Å³ per atom, and is listed with 6 atoms in its primitive cell. On its own mesh of k-points, that structure's gap is zero in r²SCAN.", "The relaxed crystal is itself among the listed phases, one from Alexandria.", "The magnetic order is undecided, since the lowest states are too close to rank with confidence. Only some starts reach its moments, and DFT often gives such a metal moments that the real one lacks, so this one's may not be real."]}, "run_times": {"relaxation_and_ground_state": ["The learned potential PET-OMat, first guess at the structure, which DFT may not use (6 atoms): 8 s on 4 vCPUs (AMD EPYC).", "r²SCAN single point, 19 runs: from 6 s (6 atoms, 384 k-points, light settings) to 62 s (12 atoms, 540 k-points, spin-polarised) on 4 vCPUs, summing to 8.8 min.", "r²SCAN single point (12 atoms, 192 k-points, spin-polarised, light settings): 9 s on 16 vCPUs (Intel Xeon 6975P-C).", "r²SCAN relaxation, 2 runs: 5 s (6 atoms, 432 k-points, 5 steps) and 45 s (12 atoms, 540 k-points, spin-polarised, 7 steps) on 16 vCPUs (AMD EPYC).", "r²SCAN relaxation, 2 runs (6 atoms): 16 s (432 k-points, 6 steps) and 19 s (1,080 k-points, 5 steps) on 4 vCPUs (Intel Xeon).", "r²SCAN single point with band energies (12 atoms, 540 k-points, bands at 210 k-points, spin-polarised): 88 s on 4 vCPUs (Intel Xeon Platinum 8488C).", "Together these used 60 vCPU-minutes."]}}